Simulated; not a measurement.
{"step": "CH3O* → HCHO* + H*", "face": "PtSi(011)", "about": "Part of a network of reactions for the thermal atomic layer deposition of PtSi on itself. The slab was cut from the crystal at rev-vdW-DF2's lattice (a = 5.657, b = 3.626, c = 5.967 Å), and is 8.2 Å thick, with its lowest 50% of atoms held and Si outermost. In rev-vdW-DF2 it had the lowest surface energy of 37 endings of 9 low-index faces that aren't polar, each in its smallest cell, at chemical potentials midway between those of the film's equilibria with its two neighbouring solids. In rev-vdW-DF2's tests of this slab with Cl, CO and an adatom, a finer k-mesh than the energies' moved an energy of adsorption by up to 0.02 eV (1.4%), and more held layers by 0.11 eV (9.7%), where the percentages are of those energies' mean size.", "method": "Plane-wave PAW DFT in our DFT code. rev-vdW-DF2 made the structures and vibrations, from starts that learned potentials proposed, and r²SCAN+rVV10, optB88-vdW and RPBE are single points on those structures. optB88-vdW is close kin to rev-vdW-DF2, so their agreement shows little, and RPBE has no dispersion, so it binds large fragments too weakly. A star marks what is adsorbed. Each fragment is alone in its cell on a clean face, where a film that grows is crowded and rough. Energies are electronic, with no zero-point energy unless they say so. The slab is Pt48Si48, with its lowest 48 atoms held, in a cell of 1.58 nm² by 25 Å, with a dipole correction. Its k-mesh is 2×2 shifted for structures and 2×2 shifted for energies, which are extrapolated from a Gaussian smearing of 0.2 eV. Each energy had a search for lower electronic states. rev-vdW-DF2's also tested for a magnet, and the other methods have spin only where it found one. Wavenumbers are with the slab held still, so by the reduced mass the stretch of a bond to one of its atoms is too low, by up to about half where that atom is much the lighter. Reactants and products are each at their lowest found, and apart, from runs that aren't among those timed here. Atoms count as bonded within 1.22 times the sum of their covalent radii plus 0.1 Å, and hollows of different stacking aren't told apart.", "search": "The learned potential PET-MAD began 18 scans and 40 guesses with the bonds half made, and refined the lowest, which it also tried at 24 other places. Another learned potential climbed from 32 copies of the lowest tops. DFT tried 2 of the lowest paths, and a lower one may exist. Moves between sites and conformers are taken to be faster than the step. One calculator jumped between all these structures, which is the likely cause of any warning on its trajectory's energy.", "known_errors": ["Against 15 barriers of small molecules on Ru, Rh, Ir and NiAl, derived from measurements (three are those of functionals that match molecular beams, one of them RPBE), the mean absolute error was 0.41 eV (46% of the mean size) in rev-vdW-DF2, 0.50 (55%) in r²SCAN+rVV10, 0.35 (39%) in optB88-vdW and 0.16 (18%) in RPBE. On average rev-vdW-DF2 put the 7 from the gas 0.56 eV (77%) too low, the 5 splittings on the surface 0.29 eV (31%) too low and the 3 recombinations 0.28 eV (22%) too high. In rev-vdW-DF2, 29 differences between them of over 0.2 eV (0.87 on average) were 58% off, and 86% had the right sign. So rev-vdW-DF2 missed our pass mark (0.2 eV and 25%, with differences under 50% off and 85% right in sign). RPBE met it. Trends between faces are barely tested. No measured case had a halogen, a precursor or a large ligand, or was on Mo or a silicide.", "A random 162 steps were searched again on PET-MAD alone, about three times as hard and from another seed. In rev-vdW-DF2 its top was over 0.1 eV lower (about 14% of a typical barrier) in 24, and that much higher in 11. Only 10 of the lower ones were converged saddles that lead to the products, and those were at most 0.5 eV lower.", "As a test of the program alone, VASP made r²SCAN+rVV10 single points on the same structures for 1099 steps of smaller fragments without spin. Its barriers differed from our DFT code's by a mean 0.004 eV (0.6% of their mean size), and by at most 0.03."], "outcome": "The top is a saddle that was converged on DFT's forces, with a negative curvature along its mode. DFT relaxations from its two sides gave the structures before and after it. Those could stop at 0.05 eV/Å, so either may be a shelf and no true minimum.", "top_above_the_reactants_eV": {"rev-vdW-DF2": 1.36, "r²SCAN+rVV10": 1.42, "optB88-vdW": 1.41, "RPBE": 1.44, "range": "0.08 eV, 6% of their mean size (0.06 eV without RPBE)"}, "reaction_energy_eV": {"rev-vdW-DF2": 0.15, "r²SCAN+rVV10": 0.03, "optB88-vdW": 0.18, "RPBE": 0.17, "range": "0.15 eV, 113% of their mean size (0.15 eV without RPBE)", "signs": "too near zero to tell"}, "rates": {"about": "By transition-state theory, at kT/h over the highest in free energy of the top and the two sides, with no tunnelling, diffusion or count of equivalent paths. Where two fragments meet, a constant is per site, and is to be multiplied by both coverages. The adsorbate's atoms vibrate harmonically on a rigid slab, with imaginary modes and those under 50 cm⁻¹ raised to that, which understates the entropy of what is loosely bound.", "°C": [200, 300, 400], "forward": {"rev-vdW-DF2_zero_point_change_to_the_top_eV": -0.17, "rev-vdW-DF2_prefactor_over_the_top_at_300_°C_per_s": "8.0e+11", "log10_rate_constant_per_s": {"rev-vdW-DF2": [-0.9, 1.4, 3.0], "r²SCAN+rVV10": [-1.5, 0.9, 2.6], "optB88-vdW": [-1.4, 0.9, 2.6], "RPBE": [-1.7, 0.7, 2.4], "range": [0.8, 0.7, 0.6], "range_without_RPBE": [0.6, 0.5, 0.4]}}, "backward": {"rev-vdW-DF2_zero_point_change_to_the_top_eV": -0.07, "rev-vdW-DF2_prefactor_over_the_top_at_300_°C_per_s": "1.4e+13", "log10_rate_constant_per_s": {"rev-vdW-DF2": [0.9, 3.1, 4.6], "r²SCAN+rVV10": [-1.0, 1.5, 3.3], "optB88-vdW": [0.6, 2.9, 4.4], "RPBE": [0.3, 2.6, 4.2], "range": [1.9, 1.6, 1.3], "range_without_RPBE": [1.9, 1.6, 1.3]}}}, "in_rev-vdW-DF2": {"apart": {"CH3O*": "O to 1 Si", "HCHO*": "C to 1 Si; O to 1 Si", "H*": "H to 1 Si"}, "along_the_path": {"before": {"eV_against_the_top_on_the_structures_mesh": -1.34, "parting_C1–H4_Å": 1.1, "bonded": "O to 1 Si"}, "top": {"eV_against_the_top_on_the_structures_mesh": 0.0, "parting_C1–H4_Å": 2.0, "bonded": "H to 1 Si; O to 1 Si"}, "after": {"eV_against_the_top_on_the_structures_mesh": -0.14, "parting_C1–H4_Å": 3.5, "bonded": "H to 1 Si; O to 1 Si"}}, "at_the_top": {"bonds_to_the_slab_Å": {"H4–Si(s)": [1.57], "O5–Si(s)": [1.75]}, "own_bonds_Å": {"C1–H2": 1.09, "C1–H3": 1.09, "C1–O5": 1.3}, "bader_charge_e": -0.98, "bader_charges_e": {"C1": 0.66, "H2": 0.1, "H3": 0.09, "H4": -0.52, "O5": -1.3}, "work_function_eV": {"clean": 5.07, "with_it": 4.66}, "largest_move_of_a_slab_atom_Å": 0.15, "wavenumbers_cm-1": "433i 105 189 260 334 429 542 715 894 1173 1245 1445 1633 2983 3128", "structure_Å": "C1 0.00 0.00 2.15; H2 -0.42 0.91 1.69; H3 0.35 -0.02 3.18; H4 1.75 0.65 1.44; O5 -0.20 -1.16 1.59; Si(s) 2.01 1.00 -0.07; Si(s) -0.38 -1.46 -0.13"}}, "run_times": ["a search for a fragment's poses with the learned potential PET-MAD (101 atoms): 193 s on 16 vCPUs (Intel Xeon).", "a search for a step's saddles with the learned potential PET-MAD (101 atoms): 886 s on 16 vCPUs (AMD EPYC).", "rev-vdW-DF2 search for a saddle and its ends in our DFT code, with the learned potential PET-MAD choosing the steps (101 atoms): 643 s on 16 vCPUs (AMD EPYC).", "rev-vdW-DF2 relaxation of a slab in our DFT code (96 atoms): 43 s on 16 vCPUs (AMD EPYC).", "rev-vdW-DF2 single point on a slab in our DFT code, with a search for lower electronic states, 3 runs (96 to 101 atoms): 25 to 1,783 s each on 16 vCPUs (AMD EPYC, Intel Xeon).", "r²SCAN+rVV10 single point on a slab in our DFT code, with a search for lower electronic states, 2 runs (96 to 101 atoms): 137 to 168 s each on 16 vCPUs (AMD EPYC).", "optB88-vdW single point on a slab in our DFT code, with a search for lower electronic states, 2 runs (96 to 101 atoms): 42 to 47 s each on 16 vCPUs (AMD EPYC).", "RPBE single point on a slab in our DFT code, with a search for lower electronic states, 2 runs (96 to 101 atoms): 25 to 88 s each on 16 vCPUs (AMD EPYC, Intel Xeon).", "searches for saddles and their ends with a learned potential, and not DFT (101 atoms): 25 s on one shared H100.", "rev-vdW-DF2 force constants of an adsorbate by finite differences in our DFT code (101 atoms): 789 s on 16 vCPUs (AMD EPYC)."]}